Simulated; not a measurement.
{"formula": "La5Te5S", "space_group": "C2/m", "property": "Bader charges", "method": {"name": "r²SCAN+rVV10, with Bader's analysis of the density", "program": "our DFT code", "known_error": "In our tests on over 100 crystals, our DFT code's and VASP's mean charges of an element differed by 0.01 e in the median, and by about 0.3 e at most, in perchlorates, where our DFT code's match a calculation with all the electrons."}, "notes": ["Sites are numbered by element in the order of the structure's list, and are given only where an element's atoms differ by 0.05 e or more.", "A Bader charge is not an oxidation state: in a salt it's usually smaller, and in an alloy it also counts how the atoms share the space.", "Our own script averages the atoms' charges, and gives any maximum of the density on a bond between two like atoms of a non-metal or metalloid to those atoms.", "Electrons between the atoms, as in an electride, count as an atom's unless the density has a maximum there.", "The values leave out spin–orbit coupling."], "values": {"mean_charges_e": {"La": 1.6, "Te": -1.28, "S": -1.58}, "charges_of_unlike_sites_e": {"La1": 1.56, "La2": 1.6, "La3": 1.61, "Te1": -1.21, "Te2": -1.31, "Te3": -1.29}, "mean_basin_volumes_Å3": {"La": 24.1, "Te": 45.5, "S": 31.9}}, "structure": {"cell": {"a": 14.205, "b": 6.357, "c": 8.905, "beta": 108.64}, "sites": [["La", "2a", 0, 0, 0], ["La", "4i", 0.3435, 0, 0.1589], ["La", "4i", 0.3434, 0, 0.6821], ["Te", "2d", 0, 0.5, 0.5], ["Te", "4i", 0.1624, 0, 0.8226], ["Te", "4i", 0.1709, 0, 0.3368], ["S", "2b", 0, 0.5, 0]], "relaxed_in": "r²SCAN+rVV10", "starting_structure": "a calculated one from the Alexandria database"}, "ground_state": {"method": "r²SCAN+rVV10", "program": "our DFT code", "energy_above_hull_meV_per_atom": 60, "magnetic_order": "none"}, "run_times": {"this_property": ["Our DFT code, r²SCAN+rVV10 single point with Bader charges (11 atoms, 240 k-points): 25 s on 16 vCPUs (AMD EPYC)."]}}